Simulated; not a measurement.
{"what": "Modifying a surface, as before an etch: added HCl, on amorphous Si₂N₂O with 1.7 NH₂, 3.4 OH and 3.4 NH per nm²", "coverage": "6 HCl molecules in the cell, which is 5.1 per nm²", "series": "The coverage changes, through 1, 2, 4, 6 and 8 in the cell.", "method": "Plane-wave PAW DFT in our DFT code, with a smooth cutoff centred on 570 eV, a Γ-centred 2×2 mesh, a dipole correction, and Gaussian smearing of 0.02 eV, extrapolated to zero. Slabs and gases were relaxed in r²SCAN+rVV10. RPBE, rev-vdW-DF2 and HSE06 are single points on the r²SCAN+rVV10 structures and lattice, and of those only rev-vdW-DF2 has dispersion. The cell keeps the untreated lattice, so a modified layer can be strained. Energies have no zero-point, thermal or spin–orbit terms, and none is a barrier. Each slab's energy had a search for lower electronic states, spin-polarised ones included (a lighter one in HSE06). Each gas is the lowest of a few shapes, in each functional's own lowest spin, which needn't be the measured ground state.", "starting_surface": "H₂₄N₃₈O₁₈Si₃₅, over 117.8 Å². The slab was cut from a glass that learned NEP potentials quenched from the melt, and that r²SCAN+rVV10 relaxed to zero stress. Its lower part is held, and the cut bonds there are capped with H. The learned PET-MAD-S 1.6 annealed both the glass and the slab's top, and r²SCAN+rVV10 then chose among several forms. This is one patch of 1.2 nm² of one glass, whose sites differ from each other and from other patches'. Its top has tetrahedra that share an edge, which may be unusually reactive.", "search": "Basin hopping with short anneals, on the learned potentials PET-MAD-XS and PET-MAD-S (1.6), which have no spin, tried 8,491 structures, with the added atoms on the surface, in its bonds and beneath it. From the lowest, 400 more were tried on another learned potential. The lowest structures at a neighbouring coverage (after a further search) and with other added elements were also tried here, first on a learned potential. The structure shown was missed by this coverage's own search, and found by a further search from a neighbouring coverage's lowest. The surface's own atoms could move, but none was added or lost. A structure didn't count if a molecule had come off (but for a hydride that hydrogen bonds hold), if two like added atoms had bonded, if one lay among the held atoms, or if it stood over 6 Å above the starting top. DFT calculated 27 of them and relaxed 21, with PET-MAD-S choosing the optimiser's steps. The lowest in this cell needn't be the real surface's form, nor one that it can reach.", "known_errors": "This surface's values haven't been checked against measurements. On elemental metals, r²SCAN+rVV10 overbound 14 measured adatoms by a mean 12% of their bonds (0.41 eV), and RPBE erred by 5%. Against nine measured enthalpies of reactions among main-group gases, the bare electronic energies were off by a mean 2% (0.16 eV) in r²SCAN+rVV10, 8% in RPBE, 5% in rev-vdW-DF2 and 2% in HSE06. Against four of tungsten's fluorides, which also lack spin–orbit coupling, r²SCAN+rVV10 overbound by a mean 7% (0.9 eV). Removal energies haven't been checked against measurements, and aren't etch rates. They can jump by several eV between coverages, with how well the hole heals. Of about 1,600 whose remaining atoms another calculation also reached, a fifth were over 10% lower with the rest in its lowest known form. RPBE's removal energies can be far below the others'. In one test each on Si, TiN and HfO₂, relaxing the slabs in RPBE at its own volume raised them by 1, 5 and 19% (up to 0.65 eV), which closed under a fifth of that difference. A second search, twice as hard and from another seed, ended over 0.05 eV a cell above or below the first in 3 of 78 plain overlayers, and in 33 of 76 rebuilt layers. Those 33 differed by a median 3% of the mean reaction energy (0.04 eV), and four by over 10%. On the same structures and one k-point, VASP differed from our DFT code by a mean 0.7% in both 173 reaction energies (0.01 eV) and 100 removal energies (0.03 eV). Lower structures can still have been missed. A rebuilt layer's shift of levels depends on the structure that its search ended in, which all the methods share. In 76 such layers a second search moved it by a mean 22% (0.24 eV) in r²SCAN+rVV10, and by up to 2 eV, with a change of sign. It moved 78 plain overlayers' shifts by a mean 4%, and seven of those by 0.05 to 0.5 eV.", "lowest_structure_in_r²SCAN+rVV10": "Back bonds broken in the cell: 2. Added atoms that lie beneath a neighbour, other than H on N, O or a halogen: 0. Atoms other than H, N, O, S and halogens that lie over 1.2 Å from the starting places that they best match: 1 Si (up to 1.4 Å). Still whole: 0 of the 6 HCl. Formed, and still on the surface: 2 NH₄⁺.", "reaction_energies_eV (negative is downhill)": [{"reaction": "HCl(g) → HCl(surface, split or whole)", "mean_from_the_starting_surface": {"r²SCAN+rVV10": -1.24, "RPBE": -0.77, "rev-vdW-DF2": -1.16, "HSE06": -1.01}, "methods_on_its_sign": "they agree", "mean_from_4_to_6_in_the_cell": {"r²SCAN+rVV10": -0.92, "RPBE": -0.63, "rev-vdW-DF2": -0.85, "HSE06": -0.76}}], "taking_off_an_atom": {"about": "The energy to take one atom of the surface into the gas, alone or with ligands from within 5 Å. PET-MAD-S ranked up to 12 unlike atoms that have enough within that reach, mostly with only their own and the nearest others, and DFT relaxed what the easiest of those left behind. That had no further search, so each value is an upper bound on its reaction's energy in this cell. A lone atom was taken from a modified site. Bonds and moves are net changes, since a like atom can drop into the hole. Only these products were tried.", "from_this_surface": [{"leaves_as": "SiCl₄(g)", "its_unpaired_electrons_in_r²SCAN+rVV10": 0, "energy_eV": {"RPBE": 6.18, "rev-vdW-DF2": 7.42, "HSE06": 7.33}, "methods_on_the_sign": "they agree", "bonds_cut": {"Si–O": 2, "Si–N": 1, "Si–Cl": 2}, "net_bonds_gained_by_the_rest": {"Si–O": 1, "N–O": 1}, "its_ligands": "It had 1 of its 4 ligands, and took 3 from other atoms.", "atoms_tried": 1, "largest_move_of_the_rest_Å": 4.96, "with_the_rest_in_its_lowest_known_form": {"about": "Another calculation reached a lower structure of the remaining atoms, by taking SiCl₄ off the surface with added HCl (6 in the cell), in another structure of that surface. Getting there from this one may take several hops, which weren't calculated.", "energy_eV": {"r²SCAN+rVV10": 4.19, "RPBE": 2.55, "rev-vdW-DF2": 3.86, "HSE06": 3.33}}}, {"leaves_as": "NH₃(g)", "its_unpaired_electrons_in_r²SCAN+rVV10": 0, "energy_eV": {"RPBE": 1.44, "rev-vdW-DF2": 1.59, "HSE06": 1.63}, "methods_on_the_sign": "they agree", "bonds_cut": {"N–H": 1}, "net_bonds_gained_by_the_rest": {"Cl–H": 1}, "its_ligands": "It had 3 of its 3 ligands already.", "atoms_tried": 3, "largest_move_of_the_rest_Å": 1.95}, {"leaves_as": "H₂O(g)", "its_unpaired_electrons_in_r²SCAN+rVV10": 0, "energy_eV": {"RPBE": 1.57, "rev-vdW-DF2": 1.93, "HSE06": 2.04}, "methods_on_the_sign": "they agree", "bonds_cut": {"Si–O": 1, "O–H": 1}, "net_bonds_gained_by_the_rest": {"Si–O": 1, "Si–Cl": 1}, "its_ligands": "It had 1 of its 2 ligands, and took 1 from other atoms.", "atoms_tried": 4, "largest_move_of_the_rest_Å": 4.63}]}, "the_modified_layer": {"about": "All in r²SCAN+rVV10, as means over each group. For the surface's own atoms, two numbers are the values before and after the modification. Bonds are judged by distance. A back bond joins two of the starting surface's atoms, other than H and terminal groups, and counts as broken once it's 25% longer or another atom has gone into it. ICOHP (more negative for a stronger covalent bond, and not a bond energy) and the bond order ICOBI come from our DFT code's own, still provisional projection, and compare only between bonds of the same elements. Bader's charges are left out where their basins are in doubt. Löwdin's depend on the projection, and show only trends.", "added_atoms": [{"atoms": "3 Cl, held by hydrogen bonds alone", "Bader_charge_e": -0.77, "Löwdin_charge_e": -0.62}, {"atoms": "3 Cl, bonded to 1 Si", "height_over_those_Å": 1.47, "Bader_charge_e": -0.78, "Löwdin_charge_e": -0.21, "Cl–Si": {"length_Å": 2.033, "ICOHP_eV": -7.9, "ICOBI": 0.89}}, {"atoms": "6 H, bonded to 1 N", "height_over_those_Å": 0.41, "Bader_charge_e": 0.47, "Löwdin_charge_e": 0.35, "H–N": {"length_Å": 1.037, "range_Å": [1.01, 1.06], "ICOHP_eV": -8.35, "ICOBI": 0.78}}], "lowest_and_highest_added_atom_over_the_starting_top_Å": [-4.46, 3.02], "mean_distance_to_the_nearest_like_added_atom_Å": {"Cl": 3.5, "H": 3.0}, "the_surface's_atoms": [{"atoms": "2 N, bonded to 1 H of the added atoms", "rise_Å": -0.14, "Bader_charge_e": [-2.22, -1.92], "change_of_Löwdin_charge_e": 0.13, "back_bonds_an_atom": {"before": 2.5, "kept": 2.0, "broken": 0.5}, "kept_back_bonds": {"to": "Si", "length_Å": [1.727, 1.761], "ICOHP_eV": [-8.29, -7.59], "ICOBI": [0.814, 0.723]}}, {"atoms": "2 lifted N, bonded to 2 H of the added atoms", "rise_Å": 2.39, "Bader_charge_e": [-1.59, -1.13], "change_of_Löwdin_charge_e": 0.37}, {"atoms": "1 Si, bonded to 1 Cl of the added atoms", "rise_Å": 0.0, "Bader_charge_e": [3.29, 3.25], "change_of_Löwdin_charge_e": -0.11, "back_bonds_an_atom": {"before": 3.0, "kept": 3.0}, "kept_back_bonds": {"to": "N, O", "length_Å": [1.663, 1.657], "ICOHP_eV": [-8.65, -8.55], "ICOBI": [0.763, 0.773]}}, {"atoms": "1 Si, bonded to 2 Cl of the added atoms", "rise_Å": 0.57, "Bader_charge_e": [3.25, 3.17], "change_of_Löwdin_charge_e": -0.22, "back_bonds_an_atom": {"before": 3.0, "kept": 2.0, "broken": 1.0}, "kept_back_bonds": {"to": "N, O", "length_Å": [1.7, 1.688], "ICOHP_eV": [-8.08, -8.13], "ICOBI": [0.747, 0.775]}}], "broken_back_bonds_in_the_cell": 2, "held_by_hydrogen_bonds_alone": {"NH₄⁺": 2, "Cl⁻": 3}}, "levels_eV": {"about": "The edges are the highest filled and lowest empty levels on the mesh, from the vacuum over the top face. The whole slab's are often states of its untreated back, so the upper half's take only levels with a third or more of their weight above about the starting slab's middle, and can jump by 1 eV or more as a level crosses that share. They are a thin slab's, which may be surface states, and aren't the bulk's ionisation energy or electron affinity.", "edges": {"r²SCAN+rVV10": {"before": {"whole_slab": [-5.57, -1.13], "upper_half": [-5.91, -1.12]}, "after": {"whole_slab": [-6.69, -2.28], "upper_half": [-6.79, -1.79]}}, "HSE06": {"before": {"whole_slab": [-6.23, -1.02], "upper_half": [-6.58, -1.02]}, "after": {"whole_slab": [-7.38, -2.12], "upper_half": [-7.42, -1.52]}}}, "rise_of_the_vacuum_level_over_the_held_atoms'_potential": {"rev-vdW-DF2": 1.03, "HSE06": 1.11}}, "other_structures": {"others_that_r²SCAN+rVV10_relaxed_to_within_0.01_to_0.2_eV_a_cell": 1, "some_with_other_sites_or_bonds (which needn't be the next lowest)": [{"r²SCAN+rVV10_energy_above_this_one_eV_a_cell": 0.49, "added_atoms": "6 H bonded to 1 N; 4 Cl bonded to 1 Si; 2 Cl held by hydrogen bonds alone. Broken bonds of the surface's own: 3."}, {"r²SCAN+rVV10_energy_above_this_one_eV_a_cell": 0.65, "added_atoms": "6 H bonded to 1 N; 4 Cl bonded to 1 Si; 2 Cl held by hydrogen bonds alone. Broken bonds of the surface's own: 2."}, {"r²SCAN+rVV10_energy_above_this_one_eV_a_cell": 2.52, "added_atoms": "3 Cl held by hydrogen bonds alone; 3 H bonded to 1 N; 2 Cl bonded to 1 Si; 2 H bonded to 1 O; 1 Cl bonded to 1 H; 1 H bonded to 1 Cl. Broken bonds of the surface's own: 0."}]}, "structure": {"about": "Relaxed in r²SCAN+rVV10, in Cartesian Å, and without its 39 deepest atoms.", "cell": [[10.922, 0.0, 0.0], [0.068, 10.791, 0.0], [0.0, 0.0, 31.0]], "added": ["H 3.77 8.43 16.74", "H 2.52 8.92 15.72", "Cl 2.98 5.26 15.48", "Cl 1.30 10.53 15.34", "H 3.23 2.79 15.27", "H 2.42 1.32 14.89", "Cl 4.82 9.95 13.51", "Cl 6.34 2.27 13.38", "Cl 5.36 5.79 12.93", "Cl 8.51 5.23 12.63", "H 4.58 8.86 11.83", "H 8.78 4.18 9.26"], "others": ["N 3.37 8.31 15.82", "H 3.17 7.29 15.67", "H 4.04 8.65 15.10", "N 3.13 2.03 14.59", "H 4.02 1.55 14.45", "H 10.85 0.16 13.71", "H 2.76 4.62 13.71", "H 2.86 2.48 13.71", "O 2.64 4.14 12.83", "O 10.54 0.25 12.79", "H 2.29 6.96 12.74", "H 6.86 9.19 12.69", "H 2.84 10.63 12.51", "O 7.29 8.59 12.06", "N 2.32 6.68 11.77", "N 2.21 0.22 11.73", "O 0.65 8.76 11.72", "Si 0.66 10.40 11.68", "H 0.24 3.74 11.58", "Si 6.79 5.32 11.56", "Si 2.22 4.99 11.53", "Si 5.89 2.39 11.40", "H 4.31 7.36 11.20", "N 0.65 4.50 11.07", "N 4.25 2.30 10.98", "N 4.75 8.26 10.97", "O 6.47 3.86 10.90", "Si 1.40 7.70 10.75", "Si 6.53 8.22 10.70", "O 6.59 1.13 10.64", "Si 3.15 1.00 10.56", "H 10.10 1.81 10.47", "N 6.81 6.54 10.32", "O 10.88 0.04 10.25", "O 3.21 4.74 10.21", "O 10.26 2.49 9.81", "N 0.36 6.77 9.72", "N 4.31 10.70 9.71", "Si 3.56 3.24 9.71", "N 2.36 8.65 9.65", "Si 10.86 5.07 9.64", "N 2.23 2.14 9.59", "Si 3.99 9.03 9.54", "N 9.13 5.11 9.46", "Si 5.92 0.25 9.43", "N 6.63 9.39 9.41", "Si 7.99 6.34 9.09", "N 8.78 7.88 9.04", "Si 0.71 2.42 8.87", "Si 10.50 10.67 8.70", "Si 10.39 7.64 8.59", "N 8.82 10.72 8.57", "O 4.46 3.18 8.36", "Si 7.98 9.21 8.33", "N 0.58 4.06 8.26", "N 0.12 9.12 8.15", "O 4.48 8.30 8.13", "Si 1.77 8.77 8.04", "N 6.28 1.10 7.94", "N 0.41 1.07 7.81", "O 4.76 5.82 7.49", "N 7.51 6.29 7.42", "N 2.10 7.25 7.34", "Si 5.52 2.55 7.31", "Si 7.80 0.54 7.27", "O 10.32 6.69 7.26", "O 2.43 10.02 7.26", "Si 3.83 7.13 7.18", "N 6.67 3.81 6.99", "Si 6.16 5.46 6.73", "N 7.69 9.65 6.62", "Si 1.45 0.45 6.60", "Si 0.16 4.26 6.59", "Si 9.00 6.09 6.55", "N 9.36 4.45 6.44", "N 8.50 1.68 6.30"]}, "run_times": ["r²SCAN+rVV10 relaxation of the starting surface in our DFT code, with other functionals' single points (115 atoms): 986 s on 16 vCPUs (Intel Xeon).", "r²SCAN+rVV10 relaxations of a gas in our DFT code, with other functionals' single points, 4 runs (2 to 5 atoms): 56 to 800 s each on 8 vCPUs (AMD EPYC).", "r²SCAN+rVV10 relaxations with the treatment undone, in our DFT code (115 atoms): 720 s on 16 vCPUs (Intel Xeon 6975P-C).", "HSE06 single points in our DFT code, from r²SCAN+rVV10's states, 2 runs (115 to 127 atoms): 30 to 92 s each on one H100.", "basin hopping on the learned potentials PET-MAD-XS and PET-MAD-S (1.6), 5 runs (127 atoms): 3,000 to 3,895 s each on 16 vCPUs (AMD EPYC, Intel Xeon).", "random changes to structures, with no calculation, 2 runs: 7 to 9 s each on 4 vCPUs (AMD EPYC, Intel Xeon).", "relaxations with a learned potential, and not DFT, 5 runs (127 atoms): 3 to 48 s each on one shared H100.", "r²SCAN+rVV10 relaxations of a coverage's candidates in our DFT code, with other functionals' single points, 3 runs (127 atoms): 515 to 4,748 s each on 16 vCPUs (AMD EPYC, Intel Xeon, Intel Xeon Platinum 8259CL).", "r²SCAN+rVV10 relaxations of the surfaces that products leave behind, in our DFT code, with other functionals' single points (123 atoms): 2,804 s on 16 vCPUs (Intel Xeon 6975P-C)."]}